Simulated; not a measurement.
{"formula": "Ca2MgSn", "space_group": "Fm-3m", "property": "relaxed structure and formation energy", "method": {"name": "r²SCAN", "program": "dft", "known_error": "On alloys and other crystals with few anions or none in our tests, it missed measured formation enthalpies by 0.05 eV per atom and volumes by 1.5% on average. Its competing phases and elements may have used any of our builds. Put on one zero, their energies agreed within 0.13 meV per atom in nine of ten, but about one magnetic run in fifty ended in another state."}, "notes": ["A learned potential took the relaxation's first steps, and DFT finished it. No distortion of lower symmetry was looked for, except any that an order of spins or orbitals brings, so the crystal may be unstable against one.", "The values with spin–orbit coupling rest on a further run, with no atom moved. All the others leave it out.", "The hull is built from a list of measured and predicted phases of these elements, in the same method. Most of those were relaxed by a learned potential and then loosely by DFT, which in a few left the potential's cell as it was.", "The states at the Fermi level are averaged over about 0.1 eV.", "The formation energy is relative to fcc Ca, hcp Mg and grey Sn.", "Our list of phases has no other structure of this formula, so none was compared.", "r²SCAN puts grey tin, the reference for Sn, about 0.1 eV per atom too far below white tin, the metal (against the real difference in Mehl et al., arXiv:2010.07168). So a metal's formation energy can be about 0.1 eV too high for each Sn atom, as our fit to measured intermetallics also finds, with a wide scatter. That changes its energy above the hull only where elemental Sn is a competing phase."], "values": {"formation_energy_eV_per_atom": -0.472, "energy_above_hull_meV_per_atom": 106, "cohesive_energy_eV_per_atom": 2.76, "band_gap_eV": 0.0, "states_at_fermi_level_per_eV_per_atom": 0.36, "unenhanced_sommerfeld_coefficient_mJ_per_K2_per_mol_of_atoms": 0.85, "density_g_per_cm3": 3.26, "volume_Å3_per_atom": 28.4, "magnetic_order": "none", "formation_energy_with_spin_orbit_eV_per_atom": -0.472, "band_gap_with_spin_orbit_eV": 0.0, "states_at_fermi_level_with_spin_orbit_per_eV_per_atom": 0.36, "dimensions_of_bonding": 3, "is_polar": false, "nearest_neighbours_Å": {"Ca–Mg": 3.33, "Ca–Sn": 3.33}, "neighbours": {"Ca": "4 Sn at 3.33 Å, 4 Mg at 3.33 Å and 6 Ca at 3.84 Å", "Mg": "8 Ca at 3.33 Å [cube]", "Sn": "8 Ca at 3.33 Å [cube]"}, "shortest_distances_of_other_pairs_Å": {"Mg–Sn": 3.84}, "lowest_mixture_of_other_formulas": [{"formula": "Ca2Sn", "space_group": "Pnma", "share_of_atoms": 0.5, "formation_energy_eV_per_atom": -0.766, "structure_is_from": "the Materials Project"}, {"formula": "CaMg2", "space_group": "P6_3/mmc", "share_of_atoms": 0.25, "formation_energy_eV_per_atom": -0.131, "structure_is_from": "the Materials Project"}, {"formula": "CaMgSn", "space_group": "Pnma", "share_of_atoms": 0.25, "formation_energy_eV_per_atom": -0.65, "structure_is_from": "the Materials Project"}], "energy_above_that_mixture_meV_per_atom": 106}, "structure": {"cell": {"a": 7.688}, "sites": [["Ca", "8c", 0.25, 0.25, 0.25], ["Mg", "4a", 0, 0, 0], ["Sn", "4b", 0.5, 0.5, 0.5]], "relaxed_in": "r²SCAN", "before_relaxation": {"source": "a calculated one from the Alexandria database", "space_group": "Fm-3m", "cell": {"a": 7.713}, "sites": [["Ca", "8c", 0.25, 0.25, 0.25], ["Mg", "4a", 0, 0, 0], ["Sn", "4b", 0.5, 0.5, 0.5]]}}, "notes_on_the_results": {"notes": ["No lower state came from starting with parallel or opposed spins."]}, "run_times": {"relaxation_and_ground_state": ["The learned potential PET-MAD, first guess at the structure, which DFT may not use (4 atoms): 15 s on 4 vCPUs (AMD EPYC).", "r²SCAN single point, 8 runs: from 2 s (4 atoms, 7×7×7 k-mesh, light settings) to 16 s (8 atoms, 256 k-points, spin-polarised, light settings) on 4 vCPUs, summing to 56 s.", "r²SCAN relaxation, 2 runs (4 atoms): 3 s (7×7×7 k-mesh, 3 steps) and 6 s (12×12×12 k-mesh, 4 steps) on 4 vCPUs (AMD EPYC).", "r²SCAN single point with band energies (4 atoms, 7×7×7 k-mesh, bands at 72 k-points): 3 s on 4 vCPUs (AMD EPYC).", "r²SCAN single point with density of states (4 atoms, 11×11×11 k-mesh): 11 s on 4 vCPUs (Intel Xeon).", "r²SCAN+SOC single point with density of states (4 atoms, 11×11×11 k-mesh): 13 s on 16 vCPUs (Intel Xeon).", "Together these used 9.7 vCPU-minutes."]}}